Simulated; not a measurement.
{"formula": "Y5RhIn2", "space_group": "Pbam", "property": "plasma frequency and Fermi velocity", "method": {"name": "r²SCAN", "program": "The DFT code and BoltzTraP2 26.3.1", "known_error": "In our tests on 28 metals, its plasma frequencies missed the measured ones by 13% in the median and were mostly too high, most of all in the magnets Fe and FeSn, at 1.7 and 2.6 times the measured."}, "notes": ["BoltzTraP2 interpolated the bands from 588 irreducible k-points. The sums over the Fermi surface are at 300 K, without spin–orbit coupling. The plasma frequency is Drude's, unscreened. All electrons are taken to have one mean free path λ, which isn't calculated. Correlations that make electrons heavier are left out."], "values": {"plasma_frequency_eV": 1.98, "rms_fermi_velocity_1e5_m_per_s": 2.47, "resistivity_times_mean_free_path_1e-16_ohm_m2": 33.6, "lowest_plasma_frequency_eV": 1.87, "highest_plasma_frequency_eV": 2.1, "resistivity_times_mean_free_path_along_best_axis_1e-16_ohm_m2": 30.7, "resistivity_times_mean_free_path_along_worst_axis_1e-16_ohm_m2": 39.7}, "structure": {"cell": {"a": 7.413, "b": 12.349, "c": 4.762}, "sites": [["Y", "2a", 0, 0, 0], ["Y", "4g", 0.1298, 0.2937, 0], ["Y", "4h", 0.183, 0.5779, 0.5], ["Rh", "2c", 0, 0.5, 0], ["In", "4h", 0.0889, 0.8349, 0.5]], "relaxed_in": "r²SCAN", "starting_structure": "a calculated one from the Alexandria database"}, "ground_state": {"method": "r²SCAN", "program": "dft", "energy_above_hull_meV_per_atom": 36, "magnetic_order": "none"}, "notes_on_the_results": {"notes": ["The plasma frequency is 2.10 eV along a, 1.97 along c and 1.87 along b, with a root mean square of 1.98. On their own k-mesh, these sums have 0.67 states per eV and atom at the Fermi level.", "The resistivity times λ is 30.7 × 10⁻¹⁶ Ω m² along a, 31.5 along c and 39.7 along b, with a harmonic mean of 33.6."]}, "run_times": {"this_property": ["r²SCAN single point with band energies, 7 runs (16 atoms, 96 k-points): from 10 s (bands at 42 k-points) to 66 s (bands at 320 k-points) on 16 vCPUs, summing to 4.6 min.", "BoltzTraP2, band interpolation and Boltzmann transport, 4 runs (16 atoms, 12 bands): from 3 s (42 irreducible k-points) to 6 s (588 irreducible k-points) on 4 vCPUs (AMD EPYC), summing to 15 s.", "Together these used 74 vCPU-minutes."]}}